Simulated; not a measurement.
{"formula": "NaCu2AuCl8", "space_group": "P2/m", "property": "refractive index and optical absorption", "method": {"name": "r²SCAN+rVV10 by independent particles, moved to HSE06's gap, without excitons, local fields, phonons or spin–orbit coupling", "program": "dft", "known_error": "We have no test on magnets, and in our tests on 54 other crystals with direct gaps over 1.2 eV, it missed the refractive index measured below the gap by 3% on average."}, "notes": ["The onsets share the error of HSE06's gap. In our tests on 44 magnetic insulators of 3d metals, HSE06 missed the measured gap, mostly an edge of absorption, by 0.7 eV on average, and was usually too wide.", "The remaining notes are on the crystal's structure and ground state.", "r²SCAN binds monovalent Cu in halides too weakly against divalent Cu and the metal, by 0.3 to 0.5 eV for each Cu atom in our tests against measurement. So it makes the real CuCl, CuBr and CuI unstable, and halides with less Cu too stable.", "Without a U, the gap in r²SCAN+rVV10 of a compound with moments on an open d shell can be several times too narrow.", "r²SCAN+rVV10 can choose the wrong magnetic order, or give one to a crystal that really has none."], "caution": "Some of these results are doubtful; see the notes after them.", "structure": {"cell": {"a": 5.934, "b": 6.879, "c": 6.839, "beta": 91.39}, "sites": [["Na", "1a", 0, 0, 0], ["Cu", "2l", 0.5, 0.2528, 0.5], ["Au", "1b", 0, 0.5, 0], ["Cl", "2m", 0.2929, 0, 0.6293], ["Cl", "2n", 0.2805, 0.5, 0.6121], ["Cl", "4o", 0.2456, 0.2733, 0.1371]], "relaxed_in": "r²SCAN+rVV10", "starting_structure": "a calculated one from the Alexandria database"}, "values": {"refractive_index_at_long_wavelengths": 2.05, "electronic_permittivity": 4.21, "refractive_index_at_589_nm": 2.24, "refractive_index_at_589_nm_by_polarisation": {"at 26° from c": 1.95, "at 27° from a": 2.22, "along b": 2.52}, "birefringence_at_long_wavelengths": 0.374, "birefringence_at_589_nm": 0.567, "abbe_number": null, "onset_of_direct_absorption_at_1_per_μm_eV": 2.6, "onset_above_band_gap_eV": 0.08, "onset_of_direct_absorption_at_10_per_μm_eV": 2.62, "direct_absorption_at_589_nm_per_μm": 0, "efficiency_of_an_ideal_solar_cell_0.5_μm_thick_by_direct_absorption_percent": 10.1}, "ground_state": {"method": "r²SCAN+rVV10", "program": "dft", "energy_above_hull_meV_per_atom": 49, "magnetic_order": "antiferromagnetic"}, "notes_on_the_results": {"notes": ["Every transition is moved up by 1.31 eV, which makes the least direct gap 2.60 eV, as in HSE06. The band gap in HSE06 is 2.52 eV, and without phonons nothing is absorbed between the two.", "The transition across r²SCAN+rVV10's least direct gap is weak: its Kane energy 2|p|²/m is 0.02 eV, as a mean over polarisations. No transition at that point up to 3.0 eV higher has a mean Kane energy of 1 eV. But absorption is strong just above that gap, so the transition across the least direct gap doesn't describe the edge.", "Some polarisation reaches 1 per μm at 2.60 eV, and at 2.84 eV all of them do, a spread of 0.24 eV. The first polarisation lies at 43° from c and the last at 20° from a, 66° apart.", "Up to 10 eV, the mean ε₂, smoothed by 0.1 eV, has peaks of 2.6 at 2.7 eV, 4.1 at 3.7 eV, 1.6 at 5.4 eV and 4.1 at 6.1 eV.", "The mean index rises by 0.4532 from 656 to 486 nm, for an Abbe number of 2.7, which doesn't count, since the crystal absorbs at or near those wavelengths.", "Sunlight (AM1.5G) offers 6.0 mA/cm² above the band gap of 2.52 eV, of which a film 500 nm thick on a mirror, with no reflection at its front, absorbs 5.0 by direct transitions. With only the radiative loss of a perfect absorber with that gap, a film's efficiency would be 10.1%. That is as uncertain as the absorption near the edge.", "The shift exceeds the gap that it corrects, so the strength of the absorption near the edge is uncertain. Where that absorption is strong, the index is uncertain too, even at long wavelengths. In a magnet one shift for all transitions is crude, and those within an ion's own shell, which colour many such crystals, are missing. If p, d or f levels of Au form a band edge, spin–orbit coupling mixes them, which can brighten a weak or forbidden transition, though not one that parity forbids, and can shrink the spread between polarisations.", "The remaining notes are on the crystal's structure and ground state.", "The crystal's strongest bonds, judged by their lengths, formed layers before its relaxation, and now form a three-dimensional network."]}, "run_times": {"this_property": ["HSE06 single point with band energies (24 atoms, 16 k-points, bands at 1 k-point, spin-polarised): 28 s on 32 vCPUs (AMD EPYC).", "r²SCAN+rVV10 single point with independent-particle optics (24 atoms, 72 k-points, 36-point k-mesh for the optics, 225 bands, k·p interpolation between the k-points, spin-polarised): 40 s on 16 vCPUs (AMD EPYC).", "r²SCAN+rVV10 single point with independent-particle optics (24 atoms, 72 k-points, 1 k-point for the optics, 35 empty bands, spin-polarised): 26 s on 16 vCPUs (AMD EPYC).", "Together these used 33 vCPU-minutes."]}}